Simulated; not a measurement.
{"formula": "Pb2O3", "space_group": "Pnma", "property": "refractive index and optical absorption", "method": {"name": "r²SCAN by independent particles, moved to HSE06's gap, without excitons, local fields, phonons or spin–orbit coupling", "program": "dft", "known_error": "In our tests on 54 crystals with direct gaps over 1.2 eV, it missed the refractive index measured below the gap by 3% on average, while Abbe numbers were about a quarter too high, and absorption near the edge was often only half the measured."}, "notes": ["If p, d or f levels of Pb form a band edge, spin–orbit coupling mixes them, which can brighten a weak or forbidden transition, though not one that parity forbids, and can shrink the spread between polarisations.", "The onsets share the error of HSE06's gap. In our tests on 150 semiconductors to which it gave 1 to 4 eV, HSE06 missed the measured gap by 0.3 eV on average, and was up to about 1 eV too narrow in ionic ones."], "caution": "The crystal's structure or ground state is in some doubt; see the notes after the results.", "values": {"refractive_index_at_long_wavelengths": 2.75, "electronic_permittivity": 7.59, "refractive_index_at_589_nm": 2.85, "refractive_index_at_589_nm_by_polarisation": {"along a": 3.24, "along b": 2.4, "along c": 2.9}, "birefringence_at_long_wavelengths": 0.045, "birefringence_at_589_nm": 0.837, "abbe_number": null, "onset_of_direct_absorption_at_1_per_μm_eV": 1.32, "onset_above_band_gap_eV": 0.2, "onset_of_direct_absorption_at_10_per_μm_eV": 1.82, "direct_absorption_at_589_nm_per_μm": 28, "efficiency_of_an_ideal_solar_cell_0.5_μm_thick_by_direct_absorption_percent": 27.2}, "structure": {"cell": {"a": 6.019, "b": 8.48, "c": 5.877}, "sites": [["Pb", "4a", 0, 0, 0], ["Pb", "4c", 0.0369, 0.25, 0.4972], ["O", "4c", 0.4715, 0.25, 0.5945], ["O", "8d", 0.1974, 0.5427, 0.6909]], "relaxed_in": "r²SCAN", "starting_structure": "a calculated one from the Open Quantum Materials Database"}, "ground_state": {"method": "r²SCAN", "program": "dft", "energy_above_hull_meV_per_atom": 59, "magnetic_order": "none"}, "notes_on_the_results": {"notes": ["Every transition is moved up by 0.45 eV, which makes the least direct gap 1.23 eV, as in HSE06. The band gap in HSE06 is 1.12 eV, and without phonons nothing is absorbed between the two.", "The transition across r²SCAN's least direct gap, at Γ, is forbidden or nearly so: its Kane energy 2|p|²/m is under 0.01 eV. No transition at that point up to 3.0 eV higher has a mean Kane energy of 1 eV.", "Some polarisation reaches 1 per μm at 1.28 eV, and at 1.39 eV all of them do, a spread of 0.10 eV. By axis, it is first reached at 1.28 eV along a, 1.38 eV along b and 1.39 eV along c.", "Up to 8 eV, the mean ε₂, smoothed, has peaks of 6.6 at 2.1 eV, 6.8 at 5.2 eV and 8.9 at 6.4 eV.", "Light of 589 nm lies above the direct gap, so the index there is the real part of a complex one, which we haven't tested and which can change fast with the wavelength. The mean index doesn't rise from 656 nm to 486, where it is 3.22 and 2.36, so it has no Abbe number.", "Sunlight (AM1.5G) offers 43.8 mA/cm² above the band gap of 1.12 eV, of which a film 500 nm thick on a mirror, with no reflection at its front, absorbs 35.9 by direct transitions. With only the radiative loss of a perfect absorber with that gap, a film's efficiency would be 27.2%.", "The remaining notes are on the crystal's structure and ground state.", "Another structure of this formula, one from the Materials Project in space group P2_1/c, lies 50 meV per atom below the crystal.", "At its size, the gap in r²SCAN is typically 20 to 40% too narrow, by our tests, and can be under half the real one."]}, "run_times": {"this_property": ["HSE06 single point with band energies (20 atoms, 64 k-points, bands at 1 k-point): 80 s on 16 vCPUs (AMD EPYC).", "r²SCAN single point with independent-particle optics, 2 runs (20 atoms, 120 k-points): 29 s (1 k-point for the optics, 27 empty bands) and 8.8 min (63 empty bands) on 4 vCPUs (AMD EPYC).", "Together these used 58 vCPU-minutes."]}}